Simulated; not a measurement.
{"formula": "Au(H5O2)(NO3)4·H2O", "space_group": "C2/c", "property": "spin–orbit splittings at the band edges", "method": {"name": "r²SCAN with spin–orbit coupling", "program": "dft", "known_error": "In our tests on 11 semiconductors with no atom heavier than tellurium, r²SCAN's split-off energies were typically 5% under the measured ones (in Carrier and Wei, arXiv:cond-mat/0403409), while its gaps are usually too narrow, and its spin splittings have had only one test against measurement (Sakano et al., arXiv:1205.3005)."}, "notes": ["The bands, and so the gap, were made self-consistent with spin–orbit coupling, with no atom moved.", "The crystal has an inversion, which with time reversal keeps every level twofold, so no band's spins are split.", "Coordinates of k are in the reciprocal axes of the conventional cell.", "The remaining notes are on the crystal's structure and ground state.", "In a crystal of molecules, the gap in r²SCAN+rVV10 was typically 35 to 45% narrower than by G₀W₀ in our tests."], "caution": "Some of these results are doubtful; see the notes after them.", "values": {"r²SCAN_gap_without_the_coupling_eV": 2.58, "r²SCAN_gap_with_the_coupling_eV": 2.6, "valence_top_at": "Γ", "conduction_bottom_at": "zone-boundary point k = (1, 0, 0)", "valence_spin_splitting_meV": 0, "valence_spin_splitting_coefficient_α_eV_Å": 0, "conduction_spin_splitting_meV": 0, "conduction_spin_splitting_coefficient_α_eV_Å": 0}, "structure": {"cell": {"a": 11.919, "b": 8.364, "c": 12.102, "beta": 117.28}, "sites": [["Au", "4c", 0.25, 0.25, 0], ["N", "8f", 0.0465, 0.4697, 0.8975], ["N", "8f", 0.2192, 0.1986, 0.7561], ["H", "4a", 0, 0, 0], ["H", "8f", 0.0468, 0.087, 0.3873], ["H", "8f", 0.071, 0.2436, 0.2639], ["H", "8f", 0.1395, 0.114, 0.5335], ["O", "4e", 0, 0.1746, 0.25], ["O", "8f", 0.0638, 0.4935, 0.1668], ["O", "8f", 0.0678, 0.3119, 0.9033], ["O", "8f", 0.0807, 0.0387, 0.4719], ["O", "8f", 0.1341, 0.4395, 0.4535], ["O", "8f", 0.1472, 0.0991, 0.7589], ["O", "8f", 0.2165, 0.2076, 0.1455], ["O", "8f", 0.2424, 0.2253, 0.6687]], "relaxed_in": "r²SCAN+rVV10", "starting_structure": "a calculated one from the Materials Project"}, "ground_state": {"method": "r²SCAN+rVV10", "program": "dft", "energy_above_hull_meV_per_atom": 0, "magnetic_order": "none"}, "notes_on_the_results": {"notes": ["Without the coupling, the valence edge at Γ has three levels within 259 meV. With it, the second pair of levels there lies 94 meV lower than the first, and the third 294 meV lower. The closest fit to one threefold level has a split-off energy of 130 meV. That doesn't count as a value, since without the coupling another level lies only 60 meV beyond them, and may be among those pairs.", "Without the coupling, the conduction edge isn't a threefold level that lies clear of the other bands, so it gets no split-off energy."]}, "run_times": {"this_property": ["r²SCAN single point, 2 runs (54 atoms): 7 s (24 k-points) and 10 s (75 k-points) on 16 vCPUs (AMD EPYC).", "r²SCAN single point with band energies, 2 runs (54 atoms, 24 k-points): 13 s (bands at 28 k-points) and 23 s (bands at 60 k-points) on 16 vCPUs (AMD EPYC).", "r²SCAN+SOC single point with band energies (54 atoms, 24 k-points, with a search for the band edges over many further k-points): 40 s on 16 vCPUs (AMD EPYC).", "Together these used 25 vCPU-minutes."]}}